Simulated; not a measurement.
{"formula": "C26H10F8", "space_group": "P-1", "property": "refractive index and optical absorption", "method": {"name": "r²SCAN+rVV10 by independent particles, moved to HSE06's gap, without excitons, local fields, phonons or spin–orbit coupling", "program": "dft", "known_error": "In our tests on three crystals of molecules or rare-gas atoms the refractive index was 6 to 9% too high, partly because their relaxed cells are denser than the measured ones."}, "notes": ["Local fields, which are strong in a molecule or a molecular ion, would lower the index most along its bonds, and can halve the birefringence.", "The onsets rest on HSE06's gap, which is too narrow in such crystals, and leave out excitons, which lower a real edge and so take back much of that error, or reverse it. In our two tests, that gap lay 0.3 and 0.4 eV above the measured edge of absorption.", "Coordinates of k are in the reciprocal axes of the conventional cell.", "The remaining notes are on the crystal's structure and ground state.", "In a crystal of molecules, the gap in r²SCAN+rVV10 was typically 35 to 45% narrower than by G₀W₀ in our tests."], "structure": {"cell": {"a": 6.583, "b": 8.88, "c": 9.266, "alpha": 107.41, "beta": 104.52, "gamma": 108.72}, "sites": [["C", "2i", 0.0089, 0.06, 0.4617], ["C", "2i", 0.0715, 0.0072, 0.7105], ["C", "2i", 0.1066, 0.2397, 0.5627], ["C", "2i", 0.1674, 0.1831, 0.8045], ["C", "2i", 0.1853, 0.2997, 0.7296], ["C", "2i", 0.2758, 0.6954, 0.1603], ["C", "2i", 0.2785, 0.7964, 0.0708], ["C", "2i", 0.3629, 0.7738, 0.3317], ["C", "2i", 0.3622, 0.6744, 0.4277], ["C", "2i", 0.3689, 0.977, 0.1496], ["C", "2i", 0.4472, 0.7533, 0.5941], ["C", "2i", 0.4556, 0.9589, 0.4134], ["C", "2i", 0.4588, 0.0612, 0.3208], ["H", "2i", 0.2071, 0.5544, 0.0981], ["H", "2i", 0.2096, 0.7338, 0.9382], ["H", "2i", 0.2912, 0.5333, 0.3646], ["H", "2i", 0.3696, 0.0547, 0.079], ["H", "2i", 0.4444, 0.6761, 0.6655], ["F", "2i", 0.0547, 0.9001, 0.7864], ["F", "2i", 0.1266, 0.3571, 0.4986], ["F", "2i", 0.2442, 0.2459, 0.9671], ["F", "2i", 0.2808, 0.4703, 0.8233]], "relaxed_in": "r²SCAN+rVV10", "starting_structure": "a measured one from the Crystallography Open Database"}, "values": {"refractive_index_at_long_wavelengths": 1.94, "electronic_permittivity": 3.77, "refractive_index_at_589_nm": 2.09, "refractive_index_at_589_nm_by_polarisation": {"at 4° from a": 1.53, "at 17° from b": 2.1, "nearly perpendicular to the ab plane": 2.52}, "birefringence_at_long_wavelengths": 0.753, "birefringence_at_589_nm": 0.988, "abbe_number": 6.8, "onset_of_direct_absorption_at_1_per_μm_eV": 3.19, "onset_above_band_gap_eV": 0.02, "onset_of_direct_absorption_at_10_per_μm_eV": 3.19, "direct_absorption_at_589_nm_per_μm": 0, "efficiency_of_an_ideal_solar_cell_0.5_μm_thick_by_direct_absorption_percent": 2.8}, "ground_state": {"method": "r²SCAN+rVV10", "program": "dft", "energy_above_hull_meV_per_atom": 293, "magnetic_order": "none"}, "notes_on_the_results": {"notes": ["Every transition is moved up by 0.55 eV, which makes the least direct gap 3.19 eV, as in HSE06. The band gap in HSE06 is 3.17 eV, and without phonons nothing is absorbed between the two.", "The transition across r²SCAN+rVV10's least direct gap, at the zone-boundary point k = (0, 0, 0.5), is allowed: its Kane energy 2|p|²/m is 1.96 eV, as a mean over polarisations.", "Some polarisation reaches 1 per μm at 3.19 eV, and each has done so by 3.94 eV. But they don't all reach it at once until 4.20 eV.", "Up to 10 eV, the mean ε₂, smoothed by 0.1 eV, has 6 peaks, of which the lowest in energy and the most prominent are 6.7 at 3.3 eV, 6.0 at 4.2 eV, 7.9 at 5.0 eV and 2.4 at 7.7 eV.", "Sunlight (AM1.5G) offers 1.1 mA/cm² above the band gap of 3.17 eV, of which a film 500 nm thick on a mirror, with no reflection at its front, absorbs 1.0. With only the radiative loss of a perfect absorber with that gap, a film's efficiency would be 2.8%.", "The remaining notes are on the crystal's structure and ground state.", "Its volume ends 5% smaller than in the measured structure from which it began. The calculation leaves out thermal and zero-point expansion."]}, "run_times": {"this_property": ["HSE06 single point with band energies (44 atoms, 36 k-points, bands at 6 k-points): 43 s on 32 vCPUs (AMD EPYC).", "r²SCAN+rVV10 single point with independent-particle optics (44 atoms, 45 k-points, 194 bands, k·p interpolation between the k-points): 75 s on 16 vCPUs (Intel Xeon).", "r²SCAN+rVV10 single point with independent-particle optics (44 atoms, 45 k-points, 1 k-point for the optics, 63 empty bands): 28 s on 16 vCPUs (Intel Xeon).", "Together these used 50 vCPU-minutes."]}}